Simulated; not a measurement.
{"formula": "SrFe2Ge2", "space_group": "C2/m", "property": "magnetocrystalline anisotropy and orbital moments", "method": {"name": "r²SCAN with spin–orbit coupling, in the projected form, by second variation, summed by tetrahedra", "program": "dft", "known_error": "On 20 ferromagnetic metals in our tests, given their measured structures and orders, it had the measured easy direction for 16 and the anisotropy constant within a factor of two for 10, but another order can reverse its sign. r²SCAN has no unique form for spins that can tilt. On 60 random magnets with small cells, in the DFT code but with smearing, older PAW data and coarser k-meshes, the spin–orbit part in its multicollinear form, which we trust less, differed from the projected form's by a median of 21%, and had the other sign for 6. In the projected form, second variation came within 10% of self-consistent runs for 56 of the 58 of those that had both."}, "notes": ["These values belong to the calculated collinear order, which may well not be the real one, and another order would have others.", "An element's sites are numbered as they come in the structure.", "The remaining notes are on the crystal's structure and ground state.", "r²SCAN puts the magnetic metals Cr, Fe and Co too low in energy beside many of their compounds, so one that has been made can seem unstable, most of all where that element is among its competing phases.", "r²SCAN can give a metal moments that are too large, or that the real one lacks, and can choose the wrong order."], "caution": "Some of these results are doubtful; see the notes after them.", "values": {"anisotropy_constant_MJ_per_m3": 0.16, "anisotropy_energy_meV_per_magnetic_atom": 0.048, "easy_axis": "[1 0 0.16]", "hard_axis": "[0.09 0 1]", "direction_is_clear_of_the_k_point_error": true, "orbital_moments_μB": {"spins along [1 0 0.16]": {"Fe": 0.072, "Ge": 0.0}, "spins along b": {"Fe": 0.063, "Ge": 0.002}}}, "structure": {"cell": {"a": 11.758, "b": 4.076, "c": 4.111, "beta": 108.71}, "sites": [["Sr", "2a", 0, 0, 0], ["Fe", "4i", 0.2488, 0, 0.7768], ["Ge", "4i", 0.3723, 0, 0.3905]], "relaxed_in": "r²SCAN", "starting_structure": "a calculated one from the Alexandria database"}, "ground_state": {"method": "r²SCAN", "program": "dft", "energy_above_hull_meV_per_atom": 91, "magnetic_order": "antiferromagnetic"}, "notes_on_the_results": {"notes": ["In the calculated order, spins are parallel out to 2.74 Å, and opposed in all of the Fe–Fe pairs at 3.06 Å and in none at 4.08 Å. The real crystal's pattern can be another.", "Spin–orbit coupling is added to the collinear state by second variation. In r²SCAN the spin moments within atomic spheres are Fe ±2.77 μB.", "The easiest direction is [1 0 0.16]. Spins along b cost 0.048 meV per magnetic atom more, and along [0.09 0 1], the hardest, 0.109. The barrier between the first two is K = 0.164 MJ/m³, to within about 0.008 from the k-points and how they are summed.", "In meV per magnetic atom, the energy along b less that along [1 0 0.16] is made of +0.074 from spin–orbit coupling in second variation with smearing, −0.002 from removing the smearing and −0.024 from the dipolar fields between the atoms (without a sample's shape). Half the change in each element's spin–orbit energy is Sr −0.012, Fe +0.110, Ge −0.026. That splits what two elements cause together equally between them, and would add up to the first part if second order were exact.", "Orbital moments are means over a site's atoms, projected on orthogonalised (Löwdin) atomic orbitals, in second variation, and positive where parallel to the atom's spin.", "The dipolar part is summed over the spin density of the run without spin–orbit coupling. It leaves out each atom's field on itself, taking an atom to be all the points that lie nearest to it.", "In its projected form, r²SCAN sees the spin density only along the direction that is being tested, so a tilt of the spins away from that direction has no exchange field.", "The finest k-mesh has 1,920 points. The directions' energies are summed on it by tetrahedra, which have no smearing but converge more slowly with the k-mesh. The density, the spin and orbital moments and the elements' shares have a Gaussian smearing of 0.1 eV. The PAW data and the cutoff, of 561 eV, are the defaults of the DFT code.", "The anisotropy is for 0 K, and includes the dipolar energy. We haven't tested the orbital moments against measurements. The anisotropy belongs to the distorted crystal, and can be quite different in space group I4/mmm, with which the relaxation began.", "The remaining notes are on the crystal's structure and ground state.", "The crystal's relaxation began in space group I4/mmm with 5 atoms in the primitive cell, and didn't keep that symmetry.", "Against the structure on which the magnetic orders were first compared, the lowest one's relaxation strains the crystal by up to 2.0% and shifts atoms by up to 0.12 Å."]}, "run_times": {"this_property": ["r²SCAN single point (10 atoms, 240 k-points, spin-polarised): 20 s on 8 vCPUs (Intel Xeon).", "NumPy and SciPy, dipolar sum over the spin density: 4 s on 8 vCPUs (Intel Xeon).", "r²SCAN single point with force-theorem magnetic anisotropy, continued from the converged state (10 atoms, 240 k-points, 1,920-point k-mesh for the non-self-consistent bands, spin-polarised): 6.6 min on 8 vCPUs (Intel Xeon).", "Together these used 56 vCPU-minutes."]}}